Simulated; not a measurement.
{"formula": "Cu2ZnO4", "space_group": "I4_1/a", "property": "phonon spectrum", "method": {"name": "harmonic phonons by finite displacements in r²SCAN", "program": "The DFT code for the forces and phonopy 4.13 for the interpolation, with our own scripts for the force constants and sums", "known_error": "In our tests of r²SCAN on insulators without moments, the highest optical frequency at Γ, without any longitudinal shift, was typically 1.3% from the measured one (91 crystals) and the entropy at 298 K 1.2% (62), with nine in ten within about 6 and 4%, but one soft polar mode was 30% too low."}, "notes": ["The force constants are from frozen waves at 4 distinct wavevectors, on a superlattice that is at least 11 Å across.", "The LO–TO splitting is from Born charges and ε∞ found by perturbation theory with r²SCAN.", "The optical frequencies at Γ are without the shift of the longitudinal modes.", "The sums over the modes are given whether or not the crystal survives to each temperature, and leave out anharmonicity and thermal expansion.", "An instability between the calculated wavevectors could be missed, as could a weak one to a uniform strain.", "The Debye temperature is that of a Debye spectrum with the same mean frequency, and can lie far from the usual one, which rests on the sound waves.", "The dispersion's lines are in the reciprocal axes of the conventional cell, and run from Γ up to the wave that doubles the primitive cell. A point with * is interpolated, which is least sure for the lowest branches, and can make a real mode imaginary. At ζ = 0 the longitudinal modes have their shift for that direction.", "Wavevectors q are in the reciprocal axes of the conventional cell.", "The remaining notes are on the crystal's structure and ground state.", "The gap of an oxide of Zn, Cd, In or tetravalent Sn in r²SCAN is often half the real one."], "structure": {"origin_choice": 2, "cell": {"a": 5.924, "c": 8.123}, "sites": [["Cu", "8c", 0, 0, 0], ["Zn", "4b", 0, 0.25, 0.625], ["O", "16f", 0.0654, 0.0016, 0.2213]], "relaxed_in": "r²SCAN", "starting_structure": "a calculated one from the Materials Project"}, "values": {"has_imaginary_modes": false, "highest_frequency_cm-1": 672, "optical_frequencies_at_gamma_cm-1": [136, 139, 139, 146, 146, 169, 181, 186, 189, 189, 215, 218, 228, 251, 251, 270, 270, 277, 323, 323, 341, 354, 386, 506, 506, 506, 526, 584, 584, 591, 591, 597, 606, 641, 644, 645, 651, 651, 658], "highest_longitudinal_frequency_at_gamma_cm-1": 663, "frequencies_at_zone_boundary_cm-1": {"q = (1/2, 0, 1/2)": [76, 86, 98, 111, 122, 155, 163, 171, 179, 181, 185, 204, 205, 220, 221, 231, 239, 252, 260, 280, 296, 313, 313, 322, 338, 367, 511, 521, 541, 550, 578, 586, 591, 598, 600, 602, 609, 621, 642, 646, 650, 672], "q = (0, 0, 1)": [97, 97, 113, 113, 154, 154, 161, 161, 191, 191, 200, 200, 219, 219, 234, 234, 244, 244, 270, 270, 304, 304, 311, 311, 323, 323, 541, 541, 560, 560, 571, 571, 588, 588, 595, 595, 617, 617, 638, 638, 649, 649], "q = (1/2, 1/2, 0)": [98, 98, 112, 112, 140, 140, 147, 147, 190, 190, 195, 195, 214, 214, 225, 225, 256, 256, 264, 264, 304, 304, 326, 326, 341, 341, 515, 515, 547, 547, 580, 580, 592, 592, 602, 602, 624, 624, 642, 642, 655, 655]}, "dispersion_cm-1": {"(ζ, 0, 0)": {"ζ = 0": [0, 0, 0, 136, 139, 146, 146, 154, 169, 181, 186, 189, 192, 215, 218, 228, 251, 251, 270, 277, 281, 323, 324, 341, 354, 386, 506, 506, 506, 526, 584, 584, 591, 597, 606, 626, 641, 644, 645, 651, 653, 658], "ζ = 1/2*": [68, 95, 119, 128, 131, 139, 149, 165, 171, 181, 186, 194, 206, 219, 234, 234, 252, 259, 263, 265, 290, 312, 323, 323, 338, 357, 513, 523, 530, 548, 583, 583, 587, 589, 600, 611, 625, 630, 643, 647, 652, 654], "ζ = 1": [97, 97, 113, 113, 154, 154, 161, 161, 191, 191, 200, 200, 219, 219, 234, 234, 244, 244, 270, 270, 304, 304, 311, 311, 323, 323, 541, 541, 560, 560, 571, 571, 588, 588, 595, 595, 617, 617, 638, 638, 649, 649]}, "(ζ, ζ, 0)": {"ζ = 0": [0, 0, 0, 136, 139, 146, 146, 154, 169, 181, 186, 189, 192, 215, 218, 228, 251, 251, 270, 277, 281, 323, 324, 341, 354, 386, 506, 506, 506, 526, 584, 584, 591, 597, 606, 626, 641, 644, 645, 651, 653, 658], "ζ = 1/4*": [56, 70, 102, 124, 128, 139, 145, 154, 180, 181, 185, 197, 210, 211, 219, 244, 245, 251, 270, 272, 279, 319, 325, 332, 346, 371, 507, 513, 524, 538, 581, 585, 587, 593, 609, 614, 631, 637, 644, 648, 655, 655], "ζ = 1/2": [98, 98, 112, 112, 140, 140, 147, 147, 190, 190, 195, 195, 214, 214, 225, 225, 256, 256, 264, 264, 304, 304, 326, 326, 341, 341, 515, 515, 547, 547, 580, 580, 592, 592, 602, 602, 624, 624, 642, 642, 655, 655]}, "(0, 0, ζ)": {"ζ = 0": [0, 0, 0, 139, 139, 142, 146, 146, 169, 181, 186, 189, 189, 216, 218, 228, 251, 251, 270, 270, 284, 323, 323, 341, 356, 386, 506, 506, 506, 526, 584, 584, 591, 591, 597, 606, 641, 644, 651, 651, 658, 663], "ζ = 1/2*": [71, 71, 116, 116, 132, 147, 156, 161, 161, 167, 187, 187, 212, 223, 225, 236, 236, 256, 261, 286, 286, 316, 319, 319, 343, 367, 523, 523, 527, 560, 571, 571, 588, 594, 594, 601, 632, 636, 637, 646, 646, 668], "ζ = 1": [97, 97, 113, 113, 154, 154, 161, 161, 191, 191, 200, 200, 219, 219, 234, 234, 244, 244, 270, 270, 304, 304, 311, 311, 323, 323, 541, 541, 560, 560, 571, 571, 588, 588, 595, 595, 617, 617, 638, 638, 649, 649]}}, "density_of_states": {"bin_width_cm-1": 40, "percent_of_modes": [0, 2, 7, 9, 10, 12, 8, 7, 7, 1, 0, 0, 3, 6, 11, 9, 9]}, "mean_frequency_cm-1": 360, "mean_frequency_by_element_cm-1": {"Cu": 277, "Zn": 167, "O": 449}, "debye_temperature_of_the_mean_frequency_K": 690, "widest_gap_cm-1": 118, "branch_groups": [{"branches": 26, "range_cm-1": [0, 386], "kinetic_energy_percent": {"Cu": 39, "O": 38, "Zn": 23}}, {"branches": 16, "range_cm-1": [504, 672], "kinetic_energy_percent": {"O": 88, "Cu": 11}}], "zero_point_energy_meV_per_atom": 66.9, "vibrational_free_energy_meV_per_atom": {"50 K": 67, "100 K": 65, "200 K": 57, "298 K": 41, "600 K": -44, "1000 K": -213}, "vibrational_entropy_J_per_K_mol_atoms": {"50 K": 1.0, "100 K": 4.4, "200 K": 12.3, "298 K": 19.1, "600 K": 34.0, "1000 K": 46.2}, "isochoric_heat_capacity_J_per_K_mol_atoms": {"50 K": 2.5, "100 K": 7.8, "200 K": 15.0, "298 K": 19.0, "600 K": 23.1, "1000 K": 24.2}, "isochoric_specific_heat_at_298_K_J_per_g_K": 0.518, "mean_on_site_force_constant_N_per_m": {"Cu": 385, "Zn": 129, "O": 221}, "rms_displacement_along_one_axis_at_298_K_Å": {"Cu": 0.066, "Zn": 0.082, "O": 0.084}, "rms_displacement_along_one_axis_at_0_K_Å": {"Cu": 0.036, "Zn": 0.043, "O": 0.056}, "rms_displacement_by_axis_at_298_K_Å": {"Cu": {"c": 0.06, "perpendicular to c": 0.069}, "Zn": {"c": 0.073, "perpendicular to c": 0.087}, "O": {"c": 0.071, "perpendicular to c": 0.09}}}, "ground_state": {"method": "r²SCAN", "program": "dft", "energy_above_hull_meV_per_atom": 79, "magnetic_order": "none"}, "notes_on_the_results": {"notes": ["The zone's boundary is listed only where a wave doubles the cell. The softest mode there has 48% of its kinetic energy on Cu, 29% on O and 23% on Zn, and moves the atoms mostly perpendicular to c.", "The remaining notes are on the crystal's structure and ground state.", "The crystal lies 79 meV per atom above another structure of this formula, one from the Materials Project in space group Fd-3m."]}, "run_times": {"this_property": ["r²SCAN single point (14 atoms, 8×8×8 k-mesh): 49 s on 4 vCPUs (Intel Xeon).", "r²SCAN single point, 56 runs: from 15 s (14 atoms, 8×8×8 k-mesh) to 3.0 min (28 atoms, 256 k-points) on 16 vCPUs, summing to 51 min.", "r²SCAN DFPT permittivity and Born charges with their ground state (14 atoms, 7×7×7 k-mesh, further k-points of its own for the field's response): 16 s on 16 vCPUs (AMD EPYC).", "phonopy, phonon spectrum and thermal properties from given force constants (14 atoms): 12 s on 4 vCPUs (AMD EPYC).", "phonopy, phonon density of states from given force constants (14 atoms): 7 s on 4 vCPUs (AMD EPYC).", "phonopy, phonon dispersion from given force constants (14 atoms): 2 s on 4 vCPUs (AMD EPYC).", "Together these used 14 vCPU-hours."]}}